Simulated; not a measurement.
{"series": "Core levels after a step on bare Cu(111): SiMe₃L dissociates at its bond to L", "what_changes": "the ligand L", "about": "These values are gathered from the members' own records, and the series may have further members that aren't given here. A pair of members is compared in the methods that have both. The methods disagree on it if two put it in opposite orders, each by more than any stated margin, and it's otherwise too close to tell if one is within that margin. Signs are counted likewise. A percentage is null where the mean size is within the margin. Agreement between methods doesn't show that they're right.", "quantities": [{"quantity": "Si 2p3/2 binding energy from the Fermi level, in eV", "methods_and_checks": ["Plane-wave PAW DFT in VASP 6.6.1, as the difference of total energies with and without a core hole, corrected on a surface for the hole's periodic images. Each functional takes the same structure, which r²SCAN+rVV10 in our DFT code relaxed, mostly from a learned potential's proposal. Each element's binding energies are tied to one measured line, so the functionals' agreement on their size shows little, and it's their changes between members that test them. The runs have a frozen core, and on our test molecules r²SCAN's 2p shifts of Al, Si, P and S were on average 6 to 7% larger than all-electron PySCF's, by up to 0.6 eV, and some metals' were off by as large a share or more. A small shift whose initial- and final-state parts nearly cancel can be off by a larger one. A member with unlike atoms of an element gives the sort that its note names. Unless the quantity names an element, that atom can be of another element from one member to the next, as the one that binds comes first. Outside metals each face has its own zero, its vacuum level, so a change of binding energy between faces includes that of their potentials, and spectra wouldn't show it as it stands. Members can differ in their site and coverage, and their own records have the known errors."], "members": [{"member": "H", "note": "2p3/2 of Si in C3H9Si, bonded to 3 C, and to 3 Cu of the surface; its sort is unchecked against measurements", "r²SCAN": 99.51, "RPBE": 99.58, "PBEsol": 99.6}, {"member": "NMe₂", "note": "2p3/2 of Si in C3H9Si, bonded to 3 C, and to 2 Cu of the surface; its sort is unchecked against measurements", "r²SCAN": 99.53, "RPBE": 99.59, "PBEsol": 99.62}], "agreement": {"margin": 0.1, "all methods": {"on_each_member's_sign": {"agree": 2, "disagree": 0}, "on_each_pair's_order": {"agree": 0, "disagree": 0, "too_close_to_tell": 1}}, "RPBE against r²SCAN": {"on_each_member's_sign": {"agree": 2, "disagree": 0}, "on_each_pair's_order": {"agree": 0, "disagree": 0, "too_close_to_tell": 1}, "mean_difference": 0.065, "mean_absolute_difference_as_percent_of_the_mean_size": 0.1, "mean_absolute_difference_in_changes_between_members_as_percent_of_their_mean_size": null}, "PBEsol against r²SCAN": {"on_each_member's_sign": {"agree": 2, "disagree": 0}, "on_each_pair's_order": {"agree": 0, "disagree": 0, "too_close_to_tell": 1}, "mean_difference": 0.09, "mean_absolute_difference_as_percent_of_the_mean_size": 0.1, "mean_absolute_difference_in_changes_between_members_as_percent_of_their_mean_size": null}}}, {"quantity": "C 1s binding energy from the Fermi level, in eV", "methods_and_checks": ["Plane-wave PAW DFT in VASP 6.6.1, as the difference of total energies with and without a core hole, corrected on a surface for the hole's periodic images. Each functional takes the same structure, which r²SCAN+rVV10 in our DFT code relaxed, mostly from a learned potential's proposal. Each element's binding energies are tied to one measured line, so the functionals' agreement on their size shows little, and it's their changes between members that test them. The runs have a frozen core, and on our test molecules r²SCAN's 2p shifts of Al, Si, P and S were on average 6 to 7% larger than all-electron PySCF's, by up to 0.6 eV, and some metals' were off by as large a share or more. A small shift whose initial- and final-state parts nearly cancel can be off by a larger one. A member with unlike atoms of an element gives the sort that its note names. Unless the quantity names an element, that atom can be of another element from one member to the next, as the one that binds comes first. Outside metals each face has its own zero, its vacuum level, so a change of binding energy between faces includes that of their potentials, and spectra wouldn't show it as it stands. Members can differ in their site and coverage, and their own records have the known errors."], "members": [{"member": "H", "note": "1s of C in C3H9Si, bonded to 3 H and Si; its sort is unchecked against measurements", "r²SCAN": 283.56, "RPBE": 283.63, "PBEsol": 283.57}, {"member": "NMe₂", "note": "1s of C in C2H6N, bonded to 3 H and N; its sort is unchecked against measurements", "r²SCAN": 284.94, "RPBE": 284.94, "PBEsol": 284.89}], "agreement": {"margin": 0.1, "all methods": {"on_each_member's_sign": {"agree": 2, "disagree": 0}, "on_each_pair's_order": {"agree": 1, "disagree": 0}}, "RPBE against r²SCAN": {"on_each_member's_sign": {"agree": 2, "disagree": 0}, "on_each_pair's_order": {"agree": 1, "disagree": 0}, "mean_difference": 0.035, "mean_absolute_difference_as_percent_of_the_mean_size": 0.0, "mean_absolute_difference_in_changes_between_members_as_percent_of_their_mean_size": 5.1}, "PBEsol against r²SCAN": {"on_each_member's_sign": {"agree": 2, "disagree": 0}, "on_each_pair's_order": {"agree": 1, "disagree": 0}, "mean_difference": -0.02, "mean_absolute_difference_as_percent_of_the_mean_size": 0.0, "mean_absolute_difference_in_changes_between_members_as_percent_of_their_mean_size": 4.3}}}, {"quantity": "shift from the substrate's own line, of a surface atom that the species has changed, in eV", "methods_and_checks": ["Plane-wave PAW DFT in VASP 6.6.1, as the difference of total energies with and without a core hole, corrected on a surface for the hole's periodic images. Each functional takes the same structure, which r²SCAN+rVV10 in our DFT code relaxed, mostly from a learned potential's proposal. Each element's binding energies are tied to one measured line, so the functionals' agreement on their size shows little, and it's their changes between members that test them. The runs have a frozen core, and on our test molecules r²SCAN's 2p shifts of Al, Si, P and S were on average 6 to 7% larger than all-electron PySCF's, by up to 0.6 eV, and some metals' were off by as large a share or more. A small shift whose initial- and final-state parts nearly cancel can be off by a larger one. A member with unlike atoms of an element gives the sort that its note names. Unless the quantity names an element, that atom can be of another element from one member to the next, as the one that binds comes first. Outside metals each face has its own zero, its vacuum level, so a change of binding energy between faces includes that of their potentials, and spectra wouldn't show it as it stands. Members can differ in their site and coverage, and their own records have the known errors."], "members": [{"member": "H", "note": "2p3/2 of surface Cu bonded to 9 Cu, and to Si of the species; its sort is unchecked against measurements", "r²SCAN": -0.08, "RPBE": -0.08, "PBEsol": -0.08}, {"member": "NMe₂", "note": "2p3/2 of surface Cu bonded to 9 Cu, and to N of the species; its sort is unchecked against measurements", "r²SCAN": -0.34, "RPBE": -0.33, "PBEsol": -0.32}], "agreement": {"margin": 0.1, "all methods": {"on_each_member's_sign": {"agree": 1, "disagree": 0, "too_close_to_tell": 1}, "on_each_pair's_order": {"agree": 1, "disagree": 0}}, "RPBE against r²SCAN": {"on_each_member's_sign": {"agree": 1, "disagree": 0, "too_close_to_tell": 1}, "on_each_pair's_order": {"agree": 1, "disagree": 0}, "mean_difference": 0.005, "mean_absolute_difference_as_percent_of_the_mean_size": 2.4, "mean_absolute_difference_in_changes_between_members_as_percent_of_their_mean_size": 3.8}, "PBEsol against r²SCAN": {"on_each_member's_sign": {"agree": 1, "disagree": 0, "too_close_to_tell": 1}, "on_each_pair's_order": {"agree": 1, "disagree": 0}, "mean_difference": 0.01, "mean_absolute_difference_as_percent_of_the_mean_size": 4.8, "mean_absolute_difference_in_changes_between_members_as_percent_of_their_mean_size": 7.7}}}]}